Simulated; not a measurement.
{"subject": "Diffusion of one Mo adatom on W(110) with Ti in a quarter of its top layer", "series": ["Adatoms on W(110) with Ti in a quarter of its top layer, in which the adatom changes", "Mo adatoms on W(110), with a solute in a quarter of its top layer, in which the solute changes"], "substrate": "The cell has Ti₄W₆₀ and one adatom, in 10.95 × 10.95 Å at 109°, and is 22.2 Å high. It was cut from the bcc crystal (a = 3.162 Å in r²SCAN+rVV10), with close-packed rows along x, and its lowest 32 atoms are held. The added element's arrangement is a chosen model, p(2×2), and wasn't compared with others, such as mixed, clustered or misfitted ones. The clean slab was relaxed in each semilocal method, also from one random shake, which found nothing lower by over 0.02 eV. No other reconstruction was tried, whatever the real face does.", "method": {"r²SCAN+rVV10": "Plane-wave PAW in the DFT code, with a cutoff of 450 eV (the middle of a smooth one), 3 × 3 k-points centred on Γ, Gaussian smearing of 0.15 eV extrapolated to zero, and a dipole correction. Spin is collinear, with a free moment. Each site and saddle is converged to 0.03 eV/Å on DFT's own forces, and each saddle's DFT curvature along its path is negative or nearly zero, unless a doubt says otherwise. Forces had an SCF tolerance of 1e-6 eV an atom, which is looser than the default. Each energy had the default, and the program's search for lower electronic states.", "PBEsol": "Converged in the same way at its own lattice constant (-0.2%), with a cutoff of 420 eV. Its points began at r²SCAN+rVV10's, and it had no search of its own for other sites or paths.", "RPBE": "Converged in the same way at its own lattice constant (+1.1%), with a cutoff of 420 eV. Its points began at r²SCAN+rVV10's, and it had no search of its own for other sites or paths.", "search": "The learned potential PET-MAD-S v1.6.0 and then PET-OMAD-S v1.0.0, corrected to this case's 18 r²SCAN+rVV10 points, proposed the structures. From 14 unlike places it found 2 sites and traced 4 paths between sites, and 2 exchanges with one surface atom, of which DFT followed the lowest if it came within about 0.6 eV of the hops. Every energy here is DFT's, but which sites a saddle joins, and the stability of each point in other directions, rest on that corrected potential. An exchange that DFT didn't follow can still end far below the adatom's lowest site.", "left_out": "The energies have no zero-point or thermal part, and no spin–orbit coupling. The cell is neutral, and the surface has no defects but those named."}, "known_errors": ["No measurement on a strained, capped, alloyed or partly covered metal was compared. Against 87 measured barriers on flat faces, mostly of metals, r²SCAN+rVV10's median error is 26% (0.08 eV), more often too high than too low, which misses our mark of 20%. Between cases that share an adatom or a substrate and differ by over 0.1 eV, it has the right order in 169 of 186 pairs, with a mean error of 47% of the mean difference. The measurements have errors too, and those of different laboratories sometimes differ severalfold. On the 67 that all three have, the median errors are 25% in r²SCAN+rVV10, 26% in PBEsol and 19% in RPBE.", "Against 26 measured adsorption energies of metal atoms, nearly all on metals, r²SCAN+rVV10's median error is 26% (0.53 eV; always guessing the measured median gives 15%), and it binds too strongly in 21. That misses our mark of 10%.", "A harder search from other starts, begun on another potential, was made for 24 random cases of this sort. It changed none of 31 barriers by over 0.03 eV, and 2 more had a value in only one of the searches. Rearranged structures are only met by chance, and it met one over 0.1 eV below the usual search's lowest in 1 of those cases. In one its lowest site was 1.6 eV (20%) higher.", "In 15 random cases on flat metals, two more layers with a finer k-mesh and more vacuum changed barriers by a mean of 0.01 eV (2% of their mean size) and at most 0.03 eV, and adsorption energies by a mean of 0.04 eV (1% or less of their mean size) and at most 0.14 eV. In 1 case the larger cell gave no barrier. In one more the two cells' lowest sites were unlike structures, 2.8 eV apart.", "In 11 random cases on flat metals, a wider cell changed barriers by a mean of 0.01 eV (3% of their mean size) and at most 0.07 eV, and adsorption energies by a mean of 0.04 eV (1% of their mean size) and at most 0.11 eV. In one more the two cells' lowest sites were unlike structures, 1.1 eV apart."], "meanings": "An adsorption energy is from the clean slab and the free atom, and is negative where the atom binds. A barrier for hopping is the highest saddle on the lowest route that was found from the adatom's lowest site to a copy of it, less that site's energy. A structure counts as rearranged, and not as a site, if an atom of the slab has left its place, or if the adatom lies over 2 Å below where it would touch the slab from above (by covalent radii).", "energies_eV": {"barrier for hopping, in the easiest direction": {"r²SCAN+rVV10": 1.399, "PBEsol": 1.372, "RPBE": 1.354}, "adsorption energy": {"r²SCAN+rVV10": -5.251, "PBEsol": -6.226, "RPBE": -5.077}}, "agreement_between_methods": ["The barrier for hopping spans 0.045 eV among these 3 methods, or 3% of their mean size.", "The adsorption energy spans 1.149 eV among these 3 methods, or 21% of their mean size.", "They agree on the sign of each energy that more than one of them gives."], "rates_per_second": {"about": "At 25, 100, 250 and 400 °C, for crossing one copy of that saddle from the site that its barrier counts from, by transition-state theory with no tunnelling or recrossing. Every method takes r²SCAN+rVV10's prefactors, which treat the adatom alone, on a held slab, as a quantum harmonic oscillator. The prefactors haven't been checked against measurements, and an error of 0.1 eV in a barrier changes a rate 49-fold at 25 °C and 5.6-fold at 400 °C.", "hopping, in the easiest direction": {"prefactor": "3.2e12, 3.2e12, 3.2e12, 3.2e12 (from vibrations of 2.7, 4.0 and 7.5 THz at the site, and 3.7 and 7.0 THz across the saddle)", "r²SCAN+rVV10": "7.2e-12, 4.0e-7, 1.1e-1, 1.1e2", "PBEsol": "2.1e-11, 9.4e-7, 1.9e-1, 1.7e2", "RPBE": "4.1e-11, 1.6e-6, 2.9e-1, 2.3e2", "fastest_over_slowest": "5.8, 4.1, 2.7, 2.2"}}, "routes_in_r²SCAN+rVV10": {"barrier for hopping, in the easiest direction": "Routes of this height span the whole plane. On the corrected potential one of them has 2 moves, of 2.4 and 3.1 Å, and advances by (1.8, -5.2) Å."}, "sites_and_saddles_in_r²SCAN+rVV10": {"lowest site": {"place": "0.3 Å from a threefold site", "nearest_neighbours_A": "2 W at 2.46, 1 W at 2.58", "height_over_the_clean_slab's_outermost_atom_A": 1.72, "most_displaced_atom_of_the_slab": "W, by 0.08 Å", "adatom's_Bader_charge_e": -0.21, "adatom's_Hirshfeld_moment_muB": 0.0, "change_in_the_work_function_eV": -0.45, "atoms_around_the_adatom_A": "Mo 0.00 0.00 0.00; W 1.26 1.04 -1.84; W -0.56 -1.54 -1.84; W -1.52 1.08 -1.78; Ti 2.15 -1.52 -1.65; Ti -3.32 -1.51 -1.70; Ti 0.31 3.63 -1.70; W 0.35 -0.25 -4.00"}, "saddle of the hop": {"energy_over_the_lowest_site_eV": 1.399, "place": "a short bridge", "nearest_neighbours_A": "1 W at 2.34, 1 Ti at 2.37", "height_over_the_clean_slab's_outermost_atom_A": 1.75, "most_displaced_atom_of_the_slab": "Ti, by 0.14 Å", "adatom's_Bader_charge_e": -0.19, "adatom's_Hirshfeld_moment_muB": 0.0, "change_in_the_work_function_eV": -0.35, "adatom's_rough_share_of_the_motion_along_the_path": 0.95, "atoms_around_the_adatom_A": "Mo 0.00 0.00 0.00; W 1.40 -0.03 -1.88; Ti -1.47 -0.04 -1.86; W 0.42 2.49 -1.81; W -0.46 -2.52 -1.80; W -2.31 2.54 -1.83; W 2.30 -2.62 -1.85"}, "other site 1": {"energy_over_the_lowest_site_eV": 0.648, "place": "a long bridge (the lattice's own site)", "nearest_neighbours_A": "1 W at 2.42, 1 Ti at 2.45, 1 W at 2.75, 1 W at 2.76", "height_over_the_clean_slab's_outermost_atom_A": 1.69, "most_displaced_atom_of_the_slab": "W, by 0.13 Å", "adatom's_Bader_charge_e": -0.26, "adatom's_Hirshfeld_moment_muB": 0.0, "change_in_the_work_function_eV": -0.4, "atoms_around_the_adatom_A": "Mo 0.00 0.00 0.00; W 0.92 1.31 -1.82; Ti -0.98 -1.37 -1.78; W 1.72 -1.29 -1.70; W -1.81 1.20 -1.70; W -0.03 -0.02 -3.99"}}, "clean_surface": {"work_function_eV": {"r²SCAN+rVV10": 4.87, "PBEsol": 4.78, "RPBE": 4.53}, "top_layer's_d_band_centre_from_the_Fermi_level_eV": {"r²SCAN+rVV10": {"Ti": 1.31, "W": 0.13}}}, "free_atom": {"moment_muB": {"r²SCAN+rVV10": 6.0, "PBEsol": 6.0, "RPBE": 6.0}}, "run_times": ["r²SCAN+rVV10 relaxation of a bulk metal in the DFT code (1 atoms): 9 s on 8 vCPUs (AMD EPYC).", "r²SCAN+rVV10 relaxation of a clean slab (64 atoms): 493 s on 16 vCPUs (AMD EPYC).", "search for sites and paths on the learned potential PET-MAD-S v1.6.0 (65 atoms): 231 s on 8 vCPUs (AMD EPYC).", "r²SCAN+rVV10 single points that steer the search in the DFT code, 4 runs (65 atoms): 300 to 740 s each on 16 vCPUs (AMD EPYC, AMD EPYC 9755, Intel Xeon).", "search for sites and paths on the learned potential PET-OMAD-S v1.0.0, corrected to the DFT points so far, 3 runs (65 atoms): 162 to 241 s each on 8 vCPUs (AMD EPYC).", "r²SCAN+rVV10 points that settle a minimum, and its search for lower states, in the DFT code, 2 runs (65 atoms): 1,232 to 1,376 s each on 16 vCPUs (Intel Xeon, Intel Xeon 6975P-C).", "r²SCAN+rVV10 points that settle a saddle, and its search for lower states, in the DFT code (65 atoms): 1,317 s on 16 vCPUs (Intel Xeon 6975P-C).", "r²SCAN+rVV10 single point of a clean slab, with the search for lower states, in the DFT code (64 atoms): 404 s on 16 vCPUs (AMD EPYC 9R45).", "r²SCAN+rVV10 states of a free atom in the DFT code (1 atoms): 25 s on 8 vCPUs (AMD EPYC).", "r²SCAN+rVV10 single points for the adatom's vibrations in the DFT code, 2 runs (65 atoms): 282 to 383 s each on 16 vCPUs (AMD EPYC).", "PBEsol relaxation of a bulk metal in the DFT code (1 atoms): 8 s on 8 vCPUs (AMD EPYC).", "PBEsol relaxation of a clean slab, 2 runs (64 atoms): 23 to 619 s each on 16 vCPUs (Intel Xeon).", "PBEsol single point of a clean slab, with the search for lower states, in the DFT code (64 atoms): 310 s on 16 vCPUs (Intel Xeon).", "PBEsol states of a free atom in the DFT code (1 atoms): 10 s on 8 vCPUs (AMD EPYC).", "PBEsol points that settle a minimum, and its search for lower states, in the DFT code (65 atoms): 467 s on 16 vCPUs (Intel Xeon).", "PBEsol points that settle a saddle, and its search for lower states, in the DFT code (65 atoms): 1,186 s on 16 vCPUs (Intel Xeon).", "RPBE relaxation of a bulk metal in the DFT code (1 atoms): 7 s on 8 vCPUs (AMD EPYC).", "RPBE relaxation of a clean slab, 2 runs (64 atoms): 24 to 299 s each on 16 vCPUs (AMD EPYC).", "RPBE single point of a clean slab, with the search for lower states, in the DFT code (64 atoms): 273 s on 16 vCPUs (AMD EPYC).", "RPBE states of a free atom in the DFT code (1 atoms): 9 s on 8 vCPUs (AMD EPYC).", "RPBE points that settle a minimum, and its search for lower states, in the DFT code (65 atoms): 557 s on 16 vCPUs (Intel Xeon).", "RPBE points that settle a saddle, and its search for lower states, in the DFT code (65 atoms): 393 s on 16 vCPUs (AMD EPYC)."]}